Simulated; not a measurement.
{"material": "amorphous Y₀.₇Si₀.₃O₁N₀.₄₃ on InGaAs₂", "family": "amorphous insulators on silicon, germanium and other cubic channels", "design": {"channel": "InGaAs2", "host": "Y", "guest": "Si", "share": 0.3, "nitrogen": 0.3}, "what": "one cell of amorphous Y₀.₇Si₀.₃O₁N₀.₄₃", "formula": "Y31N19O44Si13", "method": "Quenched from the melt with the learned potential PET-MAD, which also gave the vibrations, and relaxed with its cell in r²SCAN (our DFT code). The gap with vibrations is from one snapshot, so its difference from the gap at rest is noisy. A gap is at Γ. It passes over one filled level for every 20 anions, and up to as many empty ones that are spread over fewer than ten atoms. The optical permittivity is from r²SCAN in VASP.", "check_against_measurements": {"summary": "This method failed its check, against internal photoemission from one group on 12 channels and photoemission from seven groups on silicon. Between channels, a change in the insulator's conduction edge over the channel's valence edge was 0.68 eV off (root mean square), where 0.5 was allowed and predicting no change gives 0.70. A change of insulator was 0.69 eV off for electrons, against 0.64, and 0.87 for holes, against 0.92. Without silica, both were about twice as far off as predicting no change. Against internal photoemission, the conduction edges of insulators other than silica lay 0.5 eV too low on silicon, on average, and 0.5 eV too high on germanium. Barriers for holes were 0.7 eV too high on average, and Al₂O₃'s and HfO₂'s on silicon 0.9 to 2.3 eV too high. Nine of the alloy channels weren't compared, SiGe among them. The channel's gap, which the barrier for electrons subtracts, is unchecked, as are the density, the permittivity and the bonds.", "properties": {}}, "caveats": ["By our own rule, a cell is partly crystallised if its cations' strongest Bragg peak is over half a perfect crystal's. Glassy ones have 0.15 to 0.4 of it, and some lie between.", "The hybrid's gaps of these glasses can miss those of real films by about 2 eV either way. Silica's is 9.9 eV against a measured 8.9 (Afanas'ev and Stesmans, 2000)."], "quench_ps": 13.8, "partly_crystallised": false, "density_g_cm3": 4.41, "optical_permittivity_zz": 3.937, "gap_ev": {"r2scan": 3.359, "hse06": 4.176, "dielectric_dependent_pbe0": 4.937, "dielectric_dependent_pbe0_with_vibrations": 4.807}, "cations": {"Si": {"anions_around": 4.0, "median_bond_angstrom": 1.685}, "Y": {"anions_around": 6.065, "median_bond_angstrom": 2.335}}, "largest_force_left_ev_angstrom": 0.051, "structure_from_learned_potential": {"lattice_angstrom": [[11.571, 0.0, 0.0], [0.0, 11.571, 0.0], [0.0, 0.0, 11.571]], "sites_fractional": [["O", 0.4087, 0.946, 0.1527], ["Y", 0.7191, 0.4757, 0.2533], ["Y", 0.2265, 0.7234, 0.8281], ["O", 0.9998, 0.6991, 0.5511], ["Si", 0.4966, 0.5946, 0.2459], ["Si", 0.0763, 0.4789, 0.8042], ["Si", 0.883, 0.4141, 0.9378], ["Y", 0.5184, 0.2675, 0.1857], ["Y", 0.8027, 0.9532, 0.4683], ["Y", 0.4691, 0.9572, 0.5476], ["N", 0.7727, 0.8195, 0.75], ["O", 0.6133, 0.2137, 0.8357], ["O", 0.7254, 0.7769, 0.459], ["O", 0.9049, 0.0561, 0.1618], ["O", 0.3049, 0.1104, 0.8179], ["O", 0.1632, 0.4565, 0.2112], ["O", 0.5281, 0.7306, 0.7838], ["Y", 0.2796, 0.1175, 0.3855], ["O", 0.3681, 0.6282, 0.2927], ["O", 0.7594, 0.6849, 0.1455], ["O", 0.1924, 0.5389, 0.855], ["O", 0.9823, 0.6053, 0.2537], ["O", 0.5249, 0.4672, 0.1952], ["Y", 0.6272, 0.2071, 0.4696], ["O", 0.548, 0.0934, 0.2758], ["N", 0.0386, 0.5204, 0.6698], ["O", 0.9727, 0.0949, 0.7534], ["O", 0.4813, 0.996, 0.7385], ["N", 0.63, 0.6019, 0.9579], ["N", 0.8225, 0.4379, 0.0708], ["N", 0.5029, 0.7749, 0.5007], ["O", 0.0493, 0.8046, 0.7811], ["Y", 0.1756, 0.2892, 0.1458], ["Y", 0.9889, 0.1492, 0.5517], ["Y", 0.6351, 0.6941, 0.6306], ["Y", 0.1772, 0.3673, 0.5885], ["O", 0.9435, 0.2781, 0.9406], ["N", 0.5837, 0.3303, 0.6143], ["O", 0.5892, 0.8702, 0.2947], ["Y", 0.6146, 0.8982, 0.8529], ["O", 0.3862, 0.632, 0.9306], ["Y", 0.8043, 0.1997, 0.7839], ["Y", 0.7895, 0.8986, 0.1474], ["O", 0.487, 0.5481, 0.5842], ["N", 0.1708, 0.7483, 0.0994], ["O", 0.2271, 0.2831, 0.9712], ["O", 0.7915, 0.3882, 0.8291], ["Y", 0.1223, 0.8546, 0.6051], ["Si", 0.0339, 0.9098, 0.3772], ["N", 0.6641, 0.2262, 0.0619], ["Y", 0.3434, 0.0842, 0.0206], ["Y", 0.3579, 0.7829, 0.0634], ["Si", 0.9736, 0.1161, 0.2772], ["N", 0.2235, 0.6862, 0.633], ["O", 0.361, 0.3672, 0.689], ["Y", 0.0772, 0.9189, 0.1187], ["Y", 0.1118, 0.176, 0.8679], ["O", 0.6435, 0.8326, 0.0295], ["Y", 0.9403, 0.6376, 0.0743], ["O", 0.2853, 0.9369, 0.6623], ["O", 0.7831, 0.5853, 0.6224], ["Y", 0.3376, 0.4207, 0.8951], ["Y", 0.8486, 0.2343, 0.1035], ["O", 0.1777, 0.1899, 0.5272], ["N", 0.9703, 0.5253, 0.8984], ["N", 0.754, 0.0464, 0.9125], ["Y", 0.8832, 0.6797, 0.4008], ["Si", 0.4838, 0.9701, 0.2701], ["O", 0.4332, 0.148, 0.5182], ["O", 0.5238, 0.0511, 0.9684], ["Si", 0.3445, 0.9747, 0.7854], ["O", 0.8114, 0.2213, 0.5987], ["N", 0.0031, 0.2539, 0.2362], ["O", 0.9229, 0.8372, 0.0264], ["Y", 0.837, 0.4132, 0.5771], ["Si", 0.6423, 0.6961, 0.0644], ["Y", 0.6271, 0.3977, 0.9486], ["Si", 0.4958, 0.4345, 0.6653], ["Si", 0.1119, 0.6071, 0.5739], ["Si", 0.5979, 0.7599, 0.3919], ["N", 0.9907, 0.9556, 0.5143], ["N", 0.9098, 0.8591, 0.3072], ["N", 0.6063, 0.6248, 0.3371], ["Y", 0.4642, 0.1975, 0.7026], ["Si", 0.5152, 0.6169, 0.8676], ["O", 0.8431, 0.4864, 0.399], ["N", 0.5122, 0.4841, 0.804], ["Y", 0.0192, 0.4227, 0.3391], ["N", 0.1678, 0.5298, 0.4605], ["N", 0.0933, 0.0288, 0.3031], ["O", 0.644, 0.0265, 0.5292], ["O", 0.5167, 0.6885, 0.1381], ["Si", 0.6372, 0.1319, 0.9547], ["Y", 0.1752, 0.6415, 0.2636], ["O", 0.1351, 0.8091, 0.3913], ["O", 0.3256, 0.1956, 0.2143], ["O", 0.6615, 0.311, 0.3139], ["Y", 0.9006, 0.927, 0.8435], ["O", 0.3865, 0.9609, 0.3728], ["O", 0.1111, 0.3426, 0.7743], ["Y", 0.3585, 0.6429, 0.496], ["Y", 0.9051, 0.6676, 0.7346], ["O", 0.0006, 0.338, 0.51], ["O", 0.8766, 0.1163, 0.383], ["O", 0.1472, 0.0629, 0.0214], ["O", 0.4547, 0.3299, 0.0088], ["N", 0.3294, 0.8896, 0.9015]]}, "structure_after_r2scan": {"lattice_angstrom": [[11.134, -0.004, 0.079], [-0.004, 11.77, -0.027], [0.079, -0.027, 11.757]], "sites_fractional": [["O", 0.4099, 0.944, 0.1537], ["Y", 0.7301, 0.4926, 0.2536], ["Y", 0.2494, 0.7242, 0.8122], ["O", 0.9903, 0.6929, 0.5643], ["Si", 0.498, 0.599, 0.2495], ["Si", 0.0841, 0.483, 0.8134], ["Si", 0.9054, 0.4014, 0.9641], ["Y", 0.5137, 0.281, 0.1773], ["Y", 0.7977, 0.9524, 0.4636], ["Y", 0.4547, 0.9593, 0.5431], ["N", 0.77, 0.8157, 0.7511], ["O", 0.5999, 0.22, 0.8332], ["O", 0.7307, 0.7755, 0.464], ["O", 0.9018, 0.0602, 0.1603], ["O", 0.2957, 0.1063, 0.8075], ["O", 0.1611, 0.4553, 0.2143], ["O", 0.5181, 0.7261, 0.7782], ["Y", 0.2743, 0.1284, 0.3708], ["O", 0.3657, 0.6346, 0.2958], ["O", 0.7625, 0.6864, 0.1382], ["O", 0.2056, 0.5457, 0.8552], ["O", 0.9728, 0.5981, 0.25], ["O", 0.5258, 0.4667, 0.2257], ["Y", 0.6319, 0.1995, 0.4535], ["O", 0.5447, 0.0995, 0.2755], ["N", 0.0449, 0.5216, 0.6823], ["O", 0.972, 0.1011, 0.7471], ["O", 0.481, 0.9998, 0.7305], ["N", 0.6446, 0.6062, 0.9463], ["N", 0.817, 0.4312, 0.0804], ["N", 0.4986, 0.781, 0.5002], ["O", 0.0508, 0.7991, 0.7853], ["Y", 0.1588, 0.2986, 0.1312], ["Y", 0.9871, 0.1501, 0.5407], ["Y", 0.6377, 0.7008, 0.6316], ["Y", 0.1712, 0.3691, 0.5963], ["O", 0.9941, 0.2925, 0.9991], ["N", 0.5986, 0.3345, 0.6068], ["O", 0.595, 0.8795, 0.299], ["Y", 0.6015, 0.8975, 0.8536], ["O", 0.3933, 0.6357, 0.934], ["Y", 0.7901, 0.1892, 0.763], ["Y", 0.7804, 0.8993, 0.1508], ["O", 0.4919, 0.5474, 0.5834], ["N", 0.1609, 0.744, 0.1023], ["O", 0.2573, 0.2598, 0.9706], ["O", 0.8256, 0.3493, 0.8547], ["Y", 0.1101, 0.8482, 0.6104], ["Si", 0.0327, 0.9061, 0.3719], ["N", 0.6577, 0.2203, 0.0536], ["Y", 0.3347, 0.084, 0.022], ["Y", 0.3587, 0.7822, 0.0598], ["Si", 0.9754, 0.1094, 0.2758], ["N", 0.2256, 0.6875, 0.6252], ["O", 0.3668, 0.3659, 0.6852], ["Y", 0.0723, 0.9192, 0.1157], ["Y", 0.1096, 0.1787, 0.8713], ["O", 0.6329, 0.8303, 0.0283], ["Y", 0.9554, 0.6499, 0.0712], ["O", 0.2803, 0.9247, 0.6686], ["O", 0.7678, 0.5701, 0.6534], ["Y", 0.3421, 0.4146, 0.8918], ["Y", 0.8218, 0.2454, 0.1484], ["O", 0.1779, 0.2014, 0.5153], ["N", 0.9762, 0.521, 0.9125], ["N", 0.7437, 0.0454, 0.8902], ["Y", 0.8994, 0.6881, 0.3986], ["Si", 0.4818, 0.9751, 0.2698], ["O", 0.4336, 0.1538, 0.5098], ["O", 0.515, 0.0521, 0.9604], ["Si", 0.3421, 0.9751, 0.7847], ["O", 0.8012, 0.207, 0.5809], ["N", 0.0152, 0.2468, 0.2587], ["O", 0.9173, 0.8436, 0.0241], ["Y", 0.8072, 0.4107, 0.574], ["Si", 0.645, 0.6946, 0.0563], ["Y", 0.6424, 0.3995, 0.9427], ["Si", 0.5043, 0.4355, 0.6625], ["Si", 0.1091, 0.6045, 0.5798], ["Si", 0.5999, 0.767, 0.394], ["N", 0.9924, 0.9539, 0.5069], ["N", 0.9031, 0.8621, 0.3009], ["N", 0.6099, 0.6386, 0.3345], ["Y", 0.4616, 0.1976, 0.6902], ["Si", 0.5212, 0.6148, 0.8634], ["O", 0.8388, 0.496, 0.4094], ["N", 0.5193, 0.4837, 0.7998], ["Y", 0.0202, 0.42, 0.3526], ["N", 0.1592, 0.5268, 0.4645], ["N", 0.0968, 0.0195, 0.2986], ["O", 0.6357, 0.0281, 0.5226], ["O", 0.5164, 0.6755, 0.1321], ["Si", 0.6313, 0.1326, 0.9449], ["Y", 0.1721, 0.6377, 0.2622], ["O", 0.1148, 0.7899, 0.3852], ["O", 0.3201, 0.2002, 0.2001], ["O", 0.6922, 0.3064, 0.2884], ["Y", 0.8995, 0.9273, 0.8421], ["O", 0.3779, 0.9677, 0.3696], ["O", 0.1264, 0.3491, 0.7904], ["Y", 0.3614, 0.6399, 0.4929], ["Y", 0.8997, 0.6592, 0.7496], ["O", 0.989, 0.3404, 0.5245], ["O", 0.867, 0.1091, 0.3756], ["O", 0.1383, 0.0526, 0.009], ["O", 0.4672, 0.3731, 0.0212], ["N", 0.3372, 0.8893, 0.899]]}, "run_times": ["r²SCAN and HSE06 on the channel's crystal in our DFT code (8 atoms): 279 s on 16 vCPUs (AMD EPYC).", "melt, quench and vibrations of the glass with PET-MAD, 6 runs (107 atoms): 1,615 to 1,729 s each on 4 vCPUs (Intel Xeon).", "r²SCAN relaxation of the glass in our DFT code, 6 runs (107 atoms): 178 to 528 s each on 16 vCPUs (AMD EPYC, Intel Xeon).", "levels of the glass in our DFT code, once with HSE06 and twice with dielectric-dependent PBE0, 6 runs (107 atoms): 208 to 391 s each on 16 vCPUs (AMD EPYC, Intel Xeon).", "melt and quench of the insulator on the channel with PET-MAD, 10 runs (245 atoms): 711 to 1,423 s each on 16 vCPUs (Intel Xeon).", "r²SCAN relaxation of the stack in our DFT code, 10 runs (245 atoms): 233 to 902 s each on 16 vCPUs (AMD EPYC, Intel Xeon)."]}